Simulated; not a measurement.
{"defect": "interstitial O", "place": "2.7 Å into the amorphous SiO₂ from interface 2, the first interface of SiO₂ with HfO₂", "stack": "HfO₂/SiO₂ on Si(001)", "series": ["interstitial O in a stack of HfO₂/SiO₂ on Si(001), by its depth at interface 2, the first interface of SiO₂ with HfO₂"], "model": "The clean cell has 289 atoms and is 10.9 × 10.9 Å in the plane. It repeats 16 Å of Si, 6 Å of amorphous SiO₂, 10 Å of amorphous HfO₂ and 6 Å of amorphous SiO₂, with no vacuum. The cell is a periodic stack of 16 Å of Si(001), at its own r²SCAN lattice in the plane, and 10 Å of amorphous HfO₂, of about 9.5 g/cm³, with 6 Å of amorphous SiO₂ between them on each side. The channel's two faces have 24 Si–O and 4 Si–H bonds, and 2 Si–Si between their own atoms. The film has just enough oxygen to close every shell. The learned potentials NEP89 and PET-MAD melted the film and cooled it over about 160 ps, with restraints that kept the faces' chosen bonds, the layers and a small dipole, and kept it from crystallising. It was chosen from several such quenches for a clean gap and a weak field in the channel, in r²SCAN. r²SCAN made and undid 24 defects in it, to let it settle, and relaxed its atoms and its period. A real interface has many local structures, and this is only one model.", "method": "Plane-wave PAW DFT in our DFT code, with waves that fade out about a cutoff of 510 eV and end at 561, the one k-point (¼, ¼, ¼) and 0.01 eV of Gaussian smearing. The meta-GGA r²SCAN and the screened hybrid HSE06 each relaxed all the atoms, at a fixed lattice. The learned potential PET-MAD, which knows no charge, relaxed 116 starts near this site and proposed 28 forms. Rough neutral single points, and then the relaxed states' orbitals, suggested which charges could be stable with the Fermi level between about -1.6 and 2.7 eV on HSE06's scale below. No charge past ±4 was tried, nor past ±2 in a cell that differs from the clean one only by an O atom or an added H. r²SCAN relaxed the likeliest forms, and some that were built by rule, with the charge 0, −1 or −2. In each charge that it held, it also relaxed any new form among the lowest two that another learned potential found from those forms and 32 or more distortions. That search had two rounds, whose starts and forms are counted together, repeats included. The second had more and other distortions, and handed up to twice as many forms to r²SCAN. HSE06 relaxed the lowest of them and further starts, with the charge 0, −1 or −2. Each charge's lowest state was then solved again, in every functional, with a free spin and a search for lower electronic states. A charge counts only if it stays at the defect. Its periodic images are removed by this study's own solution of Komsa and Pasquarello's model, with a Gaussian charge and a fitted dipole between layers of calculated permittivity, lined up at the far atoms. As a check, HSE06 relaxed each state again in a cell of twice the area, without that search. A layer's band edges are calculated apart, in the same functional on a k-mesh, and lined up by the potential at its inner atoms. They are the bulk material's, and lack a thin layer's confinement, though a monolayer's are those of the lone sheet. A crystal's have r²SCAN's shift from spin–orbit coupling, which nothing else has, and a glass's lie in the tails of its bands. No energy has vibrations or temperature.", "known_errors": "Against 10 measured levels of dangling bonds at Si and SiC under SiO₂, HSE06 was 0.58 eV off on average (28% of the gap). That failed our check, as it did no better between like cases than predicting no change. On Si its +1/0 levels were on average 0.31 eV too low (28%), and its 0/−1 levels 0.13 eV too high (12%). On SiC those of a C adatom over a second-layer C, which may not be the measured centre, were 2.01 eV too high (62%). Against 46 measured levels of main-group defects in bulk crystals, placed in the middle of such stacks' channels, HSE06 gave a value for 43, and was 0.13 eV off on average (7% of the gap). That missed our marks, but beat predicting no change between like cases. Against 24 measured levels of transition metals placed likewise, HSE06 was 0.18 eV off on average (13% of the gap). That passed our check. Against 9 measured levels in insulators, which are less surely assigned, HSE06 gave a value for 7, and was 0.54 eV off on average (8% of the insulator's calculated gap), mostly too low. That missed our marks, but beat predicting no change between like cases. Against 36 measured valence offsets at insulators, HSE06 was 0.73 eV off on average (36% of their size), mostly too low. That missed our marks, but beat predicting no change between like cases. HSE06's isotropic hyperfine couplings were a median of 22% from 9 measured ones. That missed our marks, but beat predicting no change between like cases. This stack's HSE06 barrier for holes from Si into amorphous SiO₂, as a mean over its interfaces, is 0.61 eV (14%) under the median of 4 laboratories' measurements. This stack's HSE06 barrier for holes from amorphous HfO₂ into amorphous SiO₂, as a mean over its interfaces, is 0.54 eV (53%) under the median of 2 laboratories' measurements. This stack's HSE06 barrier for electrons from the valence edge of Si into amorphous SiO₂, as a mean over its interfaces, is 0.63 eV (15%) under the median of 2 laboratories' measurements. A 4×4 k-mesh moved r²SCAN's formation energies of seven defects by up to 0.03 eV (about 1%) in a stack on Si that is 12 Å wide, and a Si vacancy's by 0.18 eV (about 5%) in one of 11 Å. The search for forms had one round unless the method says two, and it can miss a lower one, above all in a glass. After one round, a harder search put some charge over 0.1 eV lower in r²SCAN in 18 of 70 random defects, by 0.55 eV on average (19% of those formation energies) and up to 1.3. After two, a third round did so in 8 of 50 others, by 0.47 eV on average (23% of those formation energies) and up to 1.0. A state with fewer than two unpaired electrons had our DFT code's light search for lower electronic states, and its standard one lowered none of 180 such states. In 139 defects, VASP's r²SCAN levels on the same structures differed by 0.02 eV on average (0.8% of the first layer's HSE06 gap).", "notes": ["In HSE06's charge −1 and −2 the defect's rebonding has left Si84 short of a bond, about 6 Å away and 1.6 Å into the Si from interface 1, the upper (001) face of Si under SiO₂. In charge −1 an unpaired electron is centred there. A carrier on such an atom counts as staying at the defect, but the place given and the model of the images don't follow it there. ", "A cell of twice the area moves HSE06's energy of charge −1 by -0.50 eV and −2 by -0.43 eV, so the values aren't converged to better than that.", "The defect may have further levels in its own layer's wider gap, since a charge whose orbital lies in the bands of Si can't be kept on it here."], "conventions": "Edges, levels and orbitals count from each functional's own valence edge of Si, where that layer comes nearest to the defect. A formation energy has the Fermi level there, and exchanges atoms with O₂ molecules. Atoms keep their numbers in the clean stack. The near atoms' places count from the defect's centre, with z across the layers. Each is at its periodic image nearest that, so a bond may cross the cell's edge. An IAO charge is an atom's charge in our DFT code's intrinsic atomic orbitals. A distortion includes any shift of whole layers against each other, which so small a cell can exaggerate.", "band_edges_eV": {"HSE06": {"Si": {"valence": 0.0, "conduction": 1.13}, "amorphous SiO₂": {"valence": -3.7, "conduction": 3.78}, "amorphous HfO₂": {"valence": -3.2, "conduction": 2.36}}, "HISS": {"Si": {"valence": 0.0, "conduction": 1.41}, "amorphous SiO₂": {"valence": -4.2, "conduction": 4.34}, "amorphous HfO₂": {"valence": -3.63, "conduction": 2.73}}, "TASK": {"Si": {"valence": 0.0, "conduction": 1.0}, "amorphous SiO₂": {"valence": -3.46, "conduction": 5.04}, "amorphous HfO₂": {"valence": -2.93, "conduction": 2.39}}, "r²SCAN": {"Si": {"valence": 0.0, "conduction": 0.76}, "amorphous SiO₂": {"valence": -3.1, "conduction": 3.26}, "amorphous HfO₂": {"valence": -2.68, "conduction": 1.77}}, "G₀W₀ from HSE06, in the bulk crystal, on HSE06's scale, with no like correction to the defect's levels": {"known_error": "G₀W₀'s edges aren't shown to be better than the hybrids'. It has no vertex terms or vibrations, its gap of Si is 1.41 eV, or 26% over the 1.12 measured at room temperature, and a start from r²SCAN made seven crystals' gaps 6 to 15% narrower.", "Si": {"valence": -0.55, "conduction": 0.86}}}, "lowest held charges as the Fermi level rises through the gap of Si": {"HSE06": ["−1", "−2"], "HISS": ["−1", "−2"], "TASK": ["−1", "−2"], "r²SCAN": ["−1", "−2"]}, "charge_transition_levels": [{"charges": "−1/−2", "eV": {"HSE06": 0.88, "HISS": 1.19, "TASK": 0.8, "r²SCAN": 0.67}, "against Si": {"in the gap": ["HSE06", "HISS", "TASK", "r²SCAN"]}, "in_HSE06": {"both_charges_can_be_the_lowest": true, "mass_weighted_distortion_angstrom_root_u": 2.6, "from the edges of Si, eV": {"over_valence": 0.88, "under_conduction": 0.25}, "from the edges of amorphous SiO₂, eV": {"over_valence": 4.57, "under_conduction": 2.9}, "from the edges of amorphous HfO₂, eV": {"over_valence": 4.07, "under_conduction": 1.48}, "eV in a cell of twice the area": 0.95}}], "charge_states": [{"charge": "−1", "formation_energy_eV": {"HSE06": -2.73, "HISS": -2.63, "r²SCAN": -3.35}, "in_HSE06": {"net_spin_moment_mu_B": 1, "atoms": [{"atom": "O290", "bonds_angstrom": {"Si282": 1.606, "Si160": 1.619}, "bond_angles_degrees": [131.6], "iao_charge": -0.93}, {"atom": "Si84", "bonds_angstrom": {"Si79": 2.354, "Si76": 2.372, "Si92": 2.393}, "bond_angles_degrees": [98.1, 105.4, 125.4], "iao_charge": -0.07, "iao_charge_in_the_clean_stack": -0.12}, {"atom": "Si95", "bonds_angstrom": {"O220": 1.623, "O99": 1.624, "O106": 1.628, "Si85": 2.392}, "bond_angles_degrees": [99.9, 100.1, 103.2, 104.3, 115.7, 134.4], "iao_charge": 1.46, "iao_charge_in_the_clean_stack": 1.08}, {"atom": "Hf140", "bonds_angstrom": {"O173": 2.009, "O169": 2.01, "O201": 2.059, "O252": 2.109, "O139": 2.153}, "iao_charge": 1.75, "iao_charge_in_the_clean_stack": 1.69}, {"atom": "O286", "bonds_angstrom": {"Hf208": 2.026, "Hf182": 2.027, "Hf239": 2.115}, "bond_angles_degrees": [100.9, 106.0, 107.6], "iao_charge": -0.73, "iao_charge_in_the_clean_stack": -0.74}, {"atom": "Si160", "bonds_angstrom": {"O290": 1.619, "O106": 1.635, "O169": 1.636, "O236": 1.636}, "bond_angles_degrees": [104.7, 105.3, 107.3, 107.7, 112.0, 119.2], "iao_charge": 1.81, "iao_charge_in_the_clean_stack": 1.84}, {"atom": "O220", "bonds_angstrom": {"Si95": 1.623, "Si251": 1.627}, "bond_angles_degrees": [162.4], "iao_charge": -0.92, "iao_charge_in_the_clean_stack": -0.93}, {"atom": "O169", "bonds_angstrom": {"Si160": 1.636, "Hf140": 2.01}, "bond_angles_degrees": [142.8], "iao_charge": -0.86, "iao_charge_in_the_clean_stack": -0.93}], "new_bonds_angstrom": {"Si95–O220": 1.62, "Hf140–O169": 2.01, "Si160–O290": 1.62, "Hf239–O286": 2.11, "Si282–O290": 1.61}, "broken_bonds_angstrom": {"Si84–Si95": 3.63, "Hf140–O286": 3.37, "Si160–O220": 3.15, "O169–Si282": 3.29}, "largest_move_of_a_host_atom_angstrom": {"within 5 Å": 1.95, "beyond": 0.73}, "hirshfeld_spins": {"Si84": 0.5}, "hyperfine_couplings_MHz": [{"atom": "Si84", "isotope": "Si-29", "isotropic": -260.3, "principal_values": [-390.9, -196.1, -193.9]}, {"atom": "Si67", "isotope": "Si-29", "isotropic": -25.9, "principal_values": [-36.5, -20.9, -20.3]}, {"atom": "Si83", "isotope": "Si-29", "isotropic": -11.3, "principal_values": [-25.5, -4.9, -3.7]}, {"atom": "Si92", "isotope": "Si-29", "isotropic": 11.0, "principal_values": [-1.6, 16.8, 17.8]}], "included_correction_for_periodic_images_eV": -0.1, "near_atoms_angstrom": {"O290": [0.0, 0.0, 0.0], "Si282": [0.41, -0.01, 1.55], "Si160": [-1.09, 0.86, -0.82], "O220": [1.24, -0.86, -2.06], "O127": [-0.75, -0.86, 2.3], "O169": [-0.96, 2.39, -0.25], "O139": [0.37, 1.56, 2.05], "O236": [-2.53, 0.09, -0.69], "O106": [-0.71, 0.77, -2.41], "O190": [1.86, -0.57, 1.87], "Si95": [0.66, 0.24, -3.11], "Si251": [2.1, -2.07, -1.41], "O289": [1.33, -3.08, -0.39], "O143": [-2.6, 1.01, 2.34], "Si271": [-2.13, -0.42, 2.97], "Hf140": [-0.13, 3.48, 1.22], "O237": [3.42, -1.39, -0.76], "O99": [1.54, 1.59, -3.28], "O252": [1.61, 3.59, 2.41], "O173": [-1.65, 3.49, 2.53], "O201": [0.6, 5.28, 0.53], "Si85": [1.17, -0.85, -5.18], "Hf182": [0.46, -3.87, 4.16], "Hf239": [-2.78, -3.77, 3.5], "Si84": [-1.69, 2.02, -5.22], "O286": [-1.05, -4.98, 3.37], "Si92": [-2.59, 3.88, -4.01], "Hf208": [-1.49, 4.46, 4.71], "Si76": [-2.92, 0.61, -6.67], "Si79": [-0.22, 3.22, -6.62]}}, "change of HSE06's formation energy in a cell of twice the area, eV": -0.5}, {"charge": "−2", "formation_energy_eV": {"HSE06": -1.85, "HISS": -1.44, "r²SCAN": -2.68}, "in_HSE06": {"net_spin_moment_mu_B": 0, "atoms": [{"atom": "O290", "bonds_angstrom": {"Si282": 1.597, "Si160": 1.622}, "bond_angles_degrees": [131.5], "iao_charge": -0.93}, {"atom": "Si84", "bonds_angstrom": {"Si79": 2.357, "Si76": 2.381, "Si92": 2.425}, "bond_angles_degrees": [91.6, 98.6, 113.2], "iao_charge": -0.31, "iao_charge_in_the_clean_stack": -0.12}, {"atom": "Si95", "bonds_angstrom": {"O99": 1.627, "O106": 1.632, "O220": 1.644, "Si85": 2.37}, "bond_angles_degrees": [99.2, 101.4, 101.8, 103.6, 113.1, 137.4], "iao_charge": 1.43, "iao_charge_in_the_clean_stack": 1.08}, {"atom": "Hf140", "bonds_angstrom": {"O169": 1.994, "O173": 2.018, "O201": 2.057, "O252": 2.112, "O139": 2.166}, "iao_charge": 1.75, "iao_charge_in_the_clean_stack": 1.69}, {"atom": "O286", "bonds_angstrom": {"Hf182": 2.025, "Hf208": 2.026, "Hf239": 2.112}, "bond_angles_degrees": [101.4, 106.5, 107.8], "iao_charge": -0.72, "iao_charge_in_the_clean_stack": -0.74}, {"atom": "Si160", "bonds_angstrom": {"O106": 1.613, "O290": 1.622, "O236": 1.637, "O169": 1.644}, "bond_angles_degrees": [104.7, 105.5, 107.3, 107.9, 112.2, 118.8], "iao_charge": 1.81, "iao_charge_in_the_clean_stack": 1.84}, {"atom": "O220", "bonds_angstrom": {"Si251": 1.618, "Si95": 1.644}, "bond_angles_degrees": [161.8], "iao_charge": -0.92, "iao_charge_in_the_clean_stack": -0.93}, {"atom": "O169", "bonds_angstrom": {"Si160": 1.644, "Hf140": 1.994}, "bond_angles_degrees": [144.1], "iao_charge": -0.85, "iao_charge_in_the_clean_stack": -0.93}], "new_bonds_angstrom": {"Si95–O220": 1.64, "Hf140–O169": 1.99, "Si160–O290": 1.62, "Hf239–O286": 2.11, "Si282–O290": 1.6}, "broken_bonds_angstrom": {"Si84–Si95": 3.31, "Hf140–O286": 3.38, "Si160–O220": 3.14, "O169–Si282": 3.27}, "largest_move_of_a_host_atom_angstrom": {"within 5 Å": 1.91, "beyond": 0.71}, "included_correction_for_periodic_images_eV": -0.08, "near_atoms_angstrom": {"O290": [0.02, -0.03, 0.03], "Si160": [-1.08, 0.82, -0.8], "Si282": [0.42, -0.03, 1.58], "O169": [-0.95, 2.35, -0.21], "O220": [1.23, -0.87, -2.07], "O106": [-0.7, 0.74, -2.37], "O127": [-0.75, -0.88, 2.32], "O236": [-2.52, 0.04, -0.66], "O139": [0.37, 1.54, 2.07], "O190": [1.87, -0.59, 1.91], "Si95": [0.64, 0.23, -3.14], "Si251": [2.1, -2.08, -1.43], "O289": [1.35, -3.09, -0.39], "O143": [-2.59, 1.0, 2.35], "Hf140": [-0.12, 3.47, 1.22], "Si271": [-2.12, -0.43, 2.98], "O237": [3.41, -1.39, -0.74], "O99": [1.56, 1.58, -3.23], "O252": [1.63, 3.57, 2.4], "O173": [-1.64, 3.48, 2.55], "O201": [0.6, 5.27, 0.54], "Si85": [1.18, -0.87, -5.16], "Si84": [-1.49, 1.84, -5.08], "Hf182": [0.47, -3.87, 4.14], "Hf239": [-2.78, -3.79, 3.47], "O286": [-1.04, -4.98, 3.37], "Si92": [-2.56, 3.78, -4.09], "Hf208": [-1.48, 4.45, 4.71], "Si76": [-2.88, 0.7, -6.64], "Si79": [-0.3, 3.19, -6.6]}}, "change of HSE06's formation energy in a cell of twice the area, eV": -0.43, "higher_forms_without_the_electronic_search": {"r²SCAN": [{"eV_higher": 0.3, "net_spin_moment_mu_B": 0, "new_bonds_angstrom": {"Si94–O220": 1.75, "Hf140–O290": 2.0, "Si160–O290": 1.65}, "broken_bonds_angstrom": {"Hf140–O286": 3.43, "Si160–O220": 3.65}}, {"eV_higher": 0.73, "net_spin_moment_mu_B": 0, "new_bonds_angstrom": {"Si85–O106": 1.66, "Si95–Si160": 2.35, "Si95–O220": 1.64, "Hf140–O169": 2.0, "Si160–O290": 1.63, "Si282–O290": 1.59}, "broken_bonds_angstrom": {"Si84–Si95": 3.46, "Si85–Si95": 2.94, "O106–Si160": 3.61, "Hf140–O286": 3.39, "Si160–O220": 2.97, "O169–Si282": 3.31}}, {"eV_higher": 0.96, "net_spin_moment_mu_B": 0, "new_bonds_angstrom": {"Hf140–O290": 1.78}, "broken_bonds_angstrom": {"Hf140–O286": 3.21}}]}}], "to_add_to_HSE06's_formation_energies_eV": {"with O from amorphous SiO₂ that is in equilibrium with the element Si": 4.29}, "charges_tried_and_not_held": {"HSE06": {"0": "the charge or a change of bonds went elsewhere in the stack"}}, "agreement_of_the_functionals": {"formation_energies_of_one_sign": "2 of 2"}, "run_times": ["r²SCAN relaxation in our DFT code, 19 runs (289 to 290 atoms): 156 to 708 s each on 16 vCPUs (AMD EPYC, Intel Xeon, Intel Xeon 6975P-C).", "search of the defect's forms with the learned potential PET-MAD, 2 runs (290 atoms): 1,055 to 1,233 s each on 16 vCPUs (AMD EPYC).", "r²SCAN single point with a search for lower states in our DFT code, 5 runs (289 to 290 atoms): 184 to 569 s each on 32 vCPUs (AMD EPYC, Intel Xeon).", "r²SCAN rough single points on the proposed forms in our DFT code, 8 runs (290 atoms): 95 to 230 s each on 16 vCPUs (AMD EPYC).", "relaxations with a learned potential, and not DFT, 4 runs (290 atoms): 7 to 17 s each on one shared H100.", "HSE06 relaxation in our DFT code, 2 runs (289 to 290 atoms): 419 to 481 s each on 32 vCPUs (AMD EPYC).", "HSE06 single point with a search for lower states in our DFT code, 4 runs (289 to 290 atoms): 64 to 98 s each on one H100.", "HSE06 relaxation in our DFT code, 5 runs (290 to 579 atoms): 23 to 161 s each on one H100.", "HISS single point with a search for lower states in our DFT code, 2 runs (290 atoms): 86 to 97 s each on one H100.", "HISS single point with a search for lower states in our DFT code (289 atoms): 100 s on one H200.", "TASK single point with a search for lower states in our DFT code, 2 runs (290 atoms): 20 to 26 s each on one H100.", "TASK single point with a search for lower states in our DFT code (289 atoms): 215 s on 32 vCPUs (AMD EPYC).", "r²SCAN relaxation in our DFT code (289 atoms): 14 s on one H100.", "HSE06 relaxation in our DFT code (578 atoms): 81 s on one H200."]}